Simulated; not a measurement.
{"formula": "NiCo5Te12", "space_group": "C2/m", "property": "relaxed structure and formation energy", "method": {"name": "r²SCAN+rVV10", "program": "dft", "known_error": "On layered crystals in our tests, it missed measured formation enthalpies by 0.08 eV per atom and volumes by 1.9% on average. Its competing phases and elements may have used any of our builds. Put on one zero, their energies agreed within 0.13 meV per atom in nine of ten, but about one magnetic run in fifty ended in another state."}, "notes": ["A learned potential took the relaxation's first steps, and DFT finished it. No distortion of lower symmetry was looked for, except any that an order of spins or orbitals brings, so the crystal may be unstable against one.", "The values with spin–orbit coupling rest on a further run, with no atom moved. All the others leave it out.", "The hull is built from a list of measured and predicted phases of these elements, in the same method. Most of those were relaxed by a learned potential and then loosely by DFT, which in a few left the potential's cell as it was.", "In our tests the cohesive energies of 22 transition metals missed by 0.4 eV per atom on average, and a compound carries its elements' errors in proportion.", "The states at the Fermi level are averaged over about 0.1 eV.", "A label such as Co1 counts that element's sites, in the structure's order.", "The formation energy is relative to ferromagnetic fcc Ni, ferromagnetic fcc Co (lower in r²SCAN+rVV10 than its usual form) and trigonal Te.", "Our list of phases has no other structure of this formula, so none was compared."], "values": {"formation_energy_eV_per_atom": -0.178, "energy_above_hull_meV_per_atom": 25, "cohesive_energy_eV_per_atom": 3.51, "band_gap_eV": 0.0, "states_at_fermi_level_per_eV_per_atom": 0.4, "unenhanced_sommerfeld_coefficient_mJ_per_K2_per_mol_of_atoms": 0.94, "density_g_per_cm3": 7.53, "volume_Å3_per_atom": 23.1, "magnetic_order": "none", "formation_energy_with_spin_orbit_eV_per_atom": -0.177, "band_gap_with_spin_orbit_eV": 0.0, "states_at_fermi_level_with_spin_orbit_per_eV_per_atom": 0.41, "dimensions_of_bonding": 2, "is_polar": false, "nearest_neighbours_Å": {"Co–Te": 2.53, "Ni–Te": 2.55}, "neighbours": {"Ni": "6 Te at 2.55 Å [NiTe₆ octahedron, angles 85 to 95°]", "Co1, Co2 and Co3": "6 Te at 2.53 to 2.54 Å [CoTe₆ octahedron, angles 85 to 95°]", "Te1 and Te3": "3 Co at 2.53 to 2.54 Å", "Te2 and Te4": "2 Co at 2.53 Å and 1 Ni at 2.55 Å"}, "shortest_distances_of_other_pairs_Å": {"Co–Co": 3.72, "Ni–Co": 3.73}, "lowest_mixture_of_other_formulas": [{"formula": "CoTe2", "space_group": "Pnnm", "share_of_atoms": 0.667, "formation_energy_eV_per_atom": -0.192, "structure_is_from": "the Materials Project"}, {"formula": "NiCoTe4", "space_group": "P2/m", "share_of_atoms": 0.333, "formation_energy_eV_per_atom": -0.223, "structure_is_from": "the Materials Project"}], "energy_above_that_mixture_meV_per_atom": 25}, "structure": {"cell": {"a": 6.453, "b": 11.181, "c": 11.726, "beta": 100.65}, "sites": [["Ni", "2a", 0, 0, 0], ["Co", "2d", 0, 0.5, 0.5], ["Co", "4g", 0, 0.3334, 0], ["Co", "4h", 0, 0.1665, 0.5], ["Te", "4i", 0.1277, 0, 0.3839], ["Te", "4i", 0.2965, 0, 0.8831], ["Te", "8j", 0.1278, 0.3334, 0.384], ["Te", "8j", 0.2069, 0.1678, 0.1168]], "relaxed_in": "r²SCAN+rVV10", "before_relaxation": {"source": "a calculated one from the Alexandria database", "space_group": "C2/m", "cell": {"a": 6.582, "b": 11.303, "c": 11.625, "beta": 90.72}, "sites": [["Ni", "2a", 0, 0, 0], ["Co", "2d", 0, 0.5, 0.5], ["Co", "4g", 0, 0.3328, 0], ["Co", "4h", 0, 0.1668, 0.5], ["Te", "4i", 0.1664, 0, 0.3864], ["Te", "4i", 0.331, 0, 0.8865], ["Te", "8j", 0.1669, 0.333, 0.3862], ["Te", "8j", 0.1737, 0.1687, 0.1148]]}}, "notes_on_the_results": {"notes": ["Through its 6 Te, Ni shares edges with 6 Co. Through their 6 Te, Co1 and Co3 each share edges with 6 Co. Through its 6 Te, Co2 shares edges with 3 Ni and 3 Co.", "The strongest bonds, judged by their lengths, form layers, and the shortest contact between those is Te–Te at 3.75 Å.", "No lower state came from starting with parallel or opposed spins."]}, "run_times": {"relaxation_and_ground_state": ["The learned potential PET-OMat, first guess at the structure, which DFT may not use (18 atoms): 11 s on 4 vCPUs (AMD EPYC).", "r²SCAN+rVV10 single point, 19 runs: from 10 s (18 atoms, 24 k-points, spin-polarised) to 89 s (36 atoms, 64 k-points, spin-polarised, light settings) on 16 vCPUs (AMD EPYC), summing to 11 min.", "r²SCAN+rVV10 relaxation, 3 runs (18 atoms): from 18 s (108 k-points, 2 steps) to 48 s (108 k-points, 10 steps) on 16 vCPUs (AMD EPYC), summing to 1.9 min.", "r²SCAN+rVV10 single point with band energies (18 atoms, 120 k-points, bands at 159 k-points): 39 s on 16 vCPUs (AMD EPYC).", "r²SCAN+rVV10 single point with density of states (18 atoms, 54 k-points, 432-point k-mesh for the density of states): 23 s on 16 vCPUs (AMD EPYC).", "r²SCAN+rVV10+SOC single point with density of states (18 atoms, 54 k-points, 432-point k-mesh for the density of states): 94 s on 16 vCPUs (AMD EPYC).", "Together these used 4.2 vCPU-hours."]}}